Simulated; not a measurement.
{"formula": "MgCoZn11", "space_group": "C2/m", "property": "magnetic ground state among collinear orders", "method": {"name": "r²SCAN", "program": "dft", "known_error": "On metals of V to Ni other than oxides and halides in our tests, it told rightly whether a magnet has a net moment or is an antiferromagnet in 82 of 96, made strong magnets' net moments 14% too large on average, and gave moments to 13 of 22 that have no magnetic order. Its competing phases and elements may have used any of our builds. Put on one zero, their energies agreed within 0.13 meV per atom in nine of ten, but about one magnetic run in fifty ended in another state."}, "notes": ["The moments are spins alone, and a site's is that within a sphere whose radius is about 0.4 of its atom's shortest bond.", "r²SCAN puts the magnetic metals Cr, Fe and Co too low in energy beside many of their compounds, so one that has been made can seem unstable, most of all where that element is among its competing phases.", "Plain r²SCAN's moments in the antiferromagnetic metals that we tested were about right where the measured ones are large, but 1 to 2 μB too high where those are about 2 μB or less. Plain r²SCAN also gives moments, small or large, to many metals that have no magnetic order."], "caution": "Some of these results are doubtful; see the notes after them.", "values": {"magnetic_order": "antiferromagnetic", "kind_of_order_is_decided_in_this_method": true, "net_moment_μB_per_formula_unit": 0.0, "site_moments_μB": {"Co": [0.8, -0.8]}, "list_of_orders": [{"order": "the ground state's order (spins opposed in all of the Co–Co pairs at 6.50 Å and none at 6.69 Å)", "energy_meV_per_magnetic_atom": -11.8}, {"order": "spins opposed in all of the Co–Co pairs at 6.50 Å and all at 6.69 Å (0.6 μB on Co)", "energy_meV_per_magnetic_atom": -2.6}, {"order": "parallel spins (0.4 μB on Co)", "energy_meV_per_magnetic_atom": -2.2}, {"order": "spins opposed in none of the Co–Co pairs at 6.50 Å and all at 6.69 Å (0.6 μB on Co)", "energy_meV_per_magnetic_atom": -1.9}, {"order": "no moments", "energy_meV_per_magnetic_atom": 0}]}, "structure": {"cell": {"a": 5.025, "b": 12.459, "c": 6.469, "beta": 111.61}, "sites": [["Mg", "2a", 0, 0, 0], ["Co", "2c", 0, 0, 0.5], ["Zn", "2d", 0, 0.5, 0.5], ["Zn", "4e", 0.25, 0.25, 0], ["Zn", "8j", 0.1199, 0.3933, 0.2177], ["Zn", "8j", 0.1588, 0.1691, 0.3558]], "relaxed_in": "r²SCAN", "starting_structure": "a calculated one from the Alexandria database"}, "ground_state": {"method": "r²SCAN", "program": "dft", "energy_above_hull_meV_per_atom": 53}, "notes_on_the_results": {"notes": ["By their coarse meshes of k-points, the list's energies can be several meV off.", "Spins are parallel out to 5.03 Å, and opposed in all of the Co–Co pairs at 6.47 Å and in all at 6.57 Å. The spins form alternating (001) layers, 6.0 Å apart. Only some starts reach its moments, and DFT often gives such a metal moments that the real one lacks, so this one's may not be real.", "This is the lowest state found from nine collinear starts. The list's distances and energies, per Co, are from rougher runs with fewer k-points, on the structure relaxed from parallel spins. With the two compared states relaxed and with the full k-points, this state lies 4.6 meV per Co below the state without moments."]}}